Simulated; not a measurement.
{"formula": "SnGe4Te4Se", "space_group": "R3m", "property": "surface energy and band edges", "of": {"face": "(1 0 -1 7)", "terminations": ["Ge, with Te at 0.47 Å, Ge at 0.67 Å, Te at 1.14 Å and Sn at 1.23 Å beneath it as cut", "Te, with Ge at 0.47 Å, Te at 0.66 Å, Ge at 1.13 Å and Se at 1.37 Å beneath it as cut"]}, "method": {"name": "r²SCAN+rVV10 on a slab", "program": "dft"}, "notes": ["The cut breaks 9.6 Ge–Te (2.82 to 3.22 Å), 1.2 Ge–Se (3.14 Å) and 1.2 Sn–Se (2.81 Å) bonds per nm², besides 1.2 Sn–Te (3.37 Å) contacts, for the two new faces together.", "The slab's two sides differ, so its energy and stress are their means, and any pair of numbers is in the order of the terminations.", "The slab is bare and stoichiometric. A learned potential (PET-OMat) chose its cut.", "The values leave out spin–orbit coupling.", "The remaining notes are on the crystal's structure and ground state.", "Without spin–orbit coupling, a narrow gap in r²SCAN+rVV10 of a compound of Sb, Te, Hg or Tl can be too wide as well as too narrow."], "caution": "Some of these results are doubtful; see the notes after them.", "structure": {"cell": {"a": 4.179, "c": 54.037}, "sites": [["Sn", "3a", 0, 0, 0], ["Ge", "3a", 0, 0, 0.1965], ["Ge", "3a", 0, 0, 0.3971], ["Ge", "3a", 0, 0, 0.5959], ["Ge", "3a", 0, 0, 0.7969], ["Te", "3a", 0, 0, 0.0909], ["Te", "3a", 0, 0, 0.2897], ["Te", "3a", 0, 0, 0.4907], ["Te", "3a", 0, 0, 0.8902], ["Se", "3a", 0, 0, 0.6934]], "relaxed_in": "r²SCAN+rVV10", "starting_structure": "a calculated one from the Materials Project", "slab": {"atoms": 60, "thickness_A": 19.7, "surface_cell": {"a": 4.18, "b": 20.0, "gamma": 96.0}}}, "values": {"mean_surface_energy_J_per_m2": null, "ionisation_energy_eV": null, "electron_affinity_eV": null}, "ground_state": {"method": "r²SCAN+rVV10", "program": "dft", "energy_above_hull_meV_per_atom": 33, "magnetic_order": "none"}, "notes_on_the_results": {"notes": ["As cut, the slab seems to have an electric field inside, from a polar cut or from charge that passes between its sides, and it wasn't relaxed. Another termination of this face needn't have one. Such a field tilts a slab's levels, and makes its energy depend on its thickness. So its figures are unreliable, and none is given as a value."], "on_the_method": {"known_error": "None applies, since it gives no value."}}, "run_times": {"this_property": ["The learned potential PET-OMat, first guess at the structure, which DFT may not use (10 atoms): 11 s on 4 vCPUs (AMD EPYC).", "The learned potential PET-OMat, screening and relaxations of candidate slabs, 6 runs (at most 128 atoms): from 24 s (1 face) to 3.1 min (14 faces) on 16 vCPUs, summing to 8.5 min.", "r²SCAN+rVV10 single point, 32 runs: from 12 s (20 atoms, 49 k-points, cell with vacuum) to 9.4 min (120 atoms, 21 k-points, cell with vacuum) on 16 vCPUs, summing to 61 min.", "r²SCAN+rVV10 single point, 6 runs: from 11 s (10 atoms, 98 k-points) to 44 s (10 atoms, 140 k-points) on 4 vCPUs (AMD EPYC), summing to 2.6 min.", "r²SCAN+rVV10 single point with band energies, 2 runs (10 atoms, bands at 1 k-point): 5 s (64 k-points) and 6 s (100 k-points) on 4 vCPUs (AMD EPYC).", "HSE06 single point with band energies (10 atoms, 64 k-points, bands at 6 k-points): 65 s on 16 vCPUs (AMD EPYC).", "Together these used 19 vCPU-hours.", "These runs were for 12 cuts of its faces together."]}}